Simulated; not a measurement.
{"formula": "CaAl3Si", "space_group": "I4mm", "property": "Bader charges", "method": {"name": "r²SCAN, with Bader's analysis of the density", "program": "our DFT code", "known_error": "In our tests on over 100 crystals, our DFT code's and VASP's mean charges of an element differed by 0.01 e in the median, and by about 0.3 e at most, in perchlorates, where our DFT code's match a calculation with all the electrons."}, "notes": ["Sites are numbered by element in the order of the structure's list, and are given only where an element's atoms differ by 0.05 e or more.", "A Bader charge is not an oxidation state: in a salt it's usually smaller, and in an alloy it also counts how the atoms share the space.", "Our own script averages the atoms' charges, and gives any maximum of the density on a bond between two like atoms of a non-metal or metalloid to those atoms.", "Electrons between the atoms, as in an electride, count as an atom's unless the density has a maximum there."], "values": {"mean_charges_e": {"Ca": 1.38, "Al": 0.4, "Si": -2.59}, "charges_of_unlike_sites_e": {"Al1": -0.19, "Al2": 0.7}, "mean_basin_volumes_Å3": {"Ca": 14.7, "Al": 17.0, "Si": 34.4}}, "structure": {"cell": {"a": 4.33, "c": 10.682}, "sites": [["Ca", "2a", 0, 0, 0], ["Al", "2a", 0, 0, 0.3808], ["Al", "4b", 0, 0.5, 0.2441], ["Si", "2a", 0, 0, 0.6136]], "relaxed_in": "r²SCAN", "starting_structure": "a calculated one from the Alexandria database"}, "ground_state": {"method": "r²SCAN", "program": "our DFT code", "energy_above_hull_meV_per_atom": 64, "magnetic_order": "none"}, "notes_on_the_results": {"notes": ["The remaining notes are on the crystal's structure and ground state.", "The crystal's relaxation began in space group Cm with 5 atoms in the primitive cell, and ended within 0.03 Å of the higher symmetry of space group I4mm."]}, "run_times": {"this_property": ["Our DFT code, r²SCAN single point with Bader charges (5 atoms, 864 k-points): 6 s on 16 vCPUs (AMD EPYC)."]}}